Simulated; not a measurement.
{"formula": "Li4CaCu3F12", "space_group": "Im-3", "property": "a calculation that gave no result", "of": {"calculation": "magnetocrystalline anisotropy", "settings": {"functional": "r2SCAN", "self-consistent": false}}, "method": {"name": "magnetocrystalline anisotropy, for the crystal as relaxed in r²SCAN+U (U = 3 eV on Cu)", "program": "dft"}, "notes": ["The remaining notes are on the crystal's structure and ground state.", "In our tests on five chlorides and bromides, the gap in r²SCAN with a U was up to 1.5 eV too narrow. We have tested no fluoride, whose gap may be several eV too narrow.", "r²SCAN+U can choose the wrong magnetic order, or give one to a crystal that really has none."], "caution": "The crystal's structure or ground state is in some doubt; see the notes after the results.", "structure": {"cell": {"a": 7.324}, "sites": [["Li", "8c", 0.25, 0.25, 0.25], ["Ca", "2a", 0, 0, 0], ["Cu", "6b", 0, 0.5, 0.5], ["F", "24g", 0, 0.1731, 0.3061]], "relaxed_in": "r²SCAN+U (U = 3 eV on Cu)", "starting_structure": "a calculated one from the Alexandria database"}, "ground_state": {"method": "r²SCAN+U", "program": "dft", "energy_above_hull_meV_per_atom": 9, "magnetic_order": "ferromagnetic", "kind_of_order_is_decided_in_this_method": false}, "notes_on_the_results": {"notes": ["It gave no orbital moments. These values may be far off, even in sign, since it is an insulator whose Cu has 5 of one spin's d orbitals, and 4 of the other's, over 80% full. In r²SCAN the spin moments within atomic spheres are Cu 0.76, F 0.06 μB. This calculation leaves out the U, so its moments and gap differ from the ground state's. The net spin moment gives μ₀M = 0.18 T. Without spin–orbit coupling, and on a rough k-mesh, the gap is about 2.4 eV. The crystal and its order are cubic, so to second order in the coupling no direction is favoured. The fourth-order constant that is left isn't calculated. No orbital moments are given, since they come from second variation, which fails for this crystal. The finest k-mesh has 64 points, with a smearing of 0.05 eV.", "The remaining notes are on the crystal's structure and ground state.", "The magnetic order is undecided, since the lowest states are too close to rank with confidence."]}, "run_times": {"this_calculation": ["r²SCAN single point with force-theorem magnetic anisotropy, stopped by an error (20 atoms, 4×4×4 k-mesh, spin-polarised): 21 s on 16 vCPUs (Intel Xeon).", "r²SCAN single point (20 atoms, 4×4×4 k-mesh, spin-polarised): 28 s on 4 vCPUs (Intel Xeon).", "Together these used 7.5 vCPU-minutes."]}}